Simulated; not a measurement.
{"formula": "Co3Si4", "space_group": "Pnma", "property": "relaxed structure and formation energy", "method": {"name": "r²SCAN", "program": "dft", "known_error": "On alloys and other crystals with few anions or none in our tests, it missed measured formation enthalpies by 0.05 eV per atom and volumes by 1.5% on average. Its competing phases and elements may have used any of our builds. Put on one zero, their energies agreed within 0.13 meV per atom in nine of ten, but about one magnetic run in fifty ended in another state."}, "notes": ["A learned potential took the relaxation's first steps, and DFT finished it. No distortion of lower symmetry was looked for, except any that an order of spins or orbitals brings, so the crystal may be unstable against one.", "The hull is built from a list of measured and predicted phases of these elements, in the same method. Most of those were relaxed by a learned potential and then loosely by DFT, which in a few left the potential's cell as it was.", "In our tests the cohesive energies of 22 transition metals missed by 0.4 eV per atom on average, and a compound carries its elements' errors in proportion.", "The states at the Fermi level are averaged over about 0.1 eV.", "A label such as Co1 counts that element's sites, in the structure's order.", "The formation energy is relative to ferromagnetic fcc Co (lower in r²SCAN than its usual form) and diamond Si.", "Our list of phases has no other structure of this formula, so none was compared.", "r²SCAN puts the magnetic metals Cr, Fe and Co too low in energy beside many of their compounds, so one that has been made can seem unstable, most of all where that element is among its competing phases. In our tests, the formation energies of CoSb, Co₂P, Zr₂Co, HfCo₂, FeGe, FeSi and Cr₃Si lay about 0.1 to 0.2 eV per atom above measured ones, but those of Pt's alloys with Cr or Fe (CrPt₃, FePt, FePt₃ and Fe₃Pt) lay about as far below."], "values": {"formation_energy_eV_per_atom": -0.37, "energy_above_hull_meV_per_atom": 76, "cohesive_energy_eV_per_atom": 5.06, "band_gap_eV": 0.0, "states_at_fermi_level_per_eV_per_atom": 0.14, "unenhanced_sommerfeld_coefficient_mJ_per_K2_per_mol_of_atoms": 0.34, "density_g_per_cm3": 5.77, "volume_Å3_per_atom": 11.9, "magnetic_order": "none", "dimensions_of_bonding": 3, "is_polar": false, "nearest_neighbours_Å": {"Co–Si": 2.18}, "neighbours": {"Co1": "7 Si at 2.27 to 2.42 Å and 3 Co (1 at 2.72 and 2 at 2.90 Å)", "Co2": "6 Si at 2.18 to 2.32 Å and 4 Co (3 at 2.69 and 1 at 2.72 Å)", "Co3": "7 Si at 2.21 to 2.41 Å and 3 Co at 2.69 Å", "Si1": "4 Co (1 at 2.18, 2 at 2.21 and 1 at 2.27 Å) and 4 Si (2 at 2.47 and 2 at 2.51 Å)", "Si2": "6 Co (1 at 2.25, 2 at 2.31 and 3 at 2.41 Å) and 2 Si at 2.51 Å", "Si3": "6 Co (2 at 2.30, 2 at 2.32 and 2 at 2.42 Å) and 1 Si at 2.57 Å", "Si4": "4 Co (1 at 2.35, 1 at 2.36 and 2 at 2.39 Å) and 5 Si (2 at 2.47, 2 at 2.50 and 1 at 2.57 Å)"}, "lowest_mixture_of_other_formulas": [{"formula": "CoSi", "space_group": "P2_13", "share_of_atoms": 0.571, "formation_energy_eV_per_atom": -0.479, "structure_is_from": "the Materials Project"}, {"formula": "CoSi2", "space_group": "Fm-3m", "share_of_atoms": 0.429, "formation_energy_eV_per_atom": -0.401, "structure_is_from": "the Materials Project"}], "energy_above_that_mixture_meV_per_atom": 76}, "structure": {"cell": {"a": 17.732, "b": 3.462, "c": 5.426}, "sites": [["Co", "4c", 0.0335, 0.25, 0.1838], ["Co", "4c", 0.1758, 0.25, 0.9982], ["Co", "4c", 0.3228, 0.25, 0.118], ["Si", "4c", 0.1454, 0.25, 0.3879], ["Si", "4c", 0.2672, 0.25, 0.7119], ["Si", "4c", 0.4092, 0.25, 0.4355], ["Si", "4c", 0.4495, 0.25, 0.9814]], "relaxed_in": "r²SCAN", "before_relaxation": {"source": "a guess, made by putting other elements into another crystal's structure, and relaxing or resizing it with learned potentials", "space_group": "Pnma", "cell": {"a": 17.693, "b": 3.527, "c": 5.309}, "sites": [["Co", "4c", 0.0338, 0.25, 0.1839], ["Co", "4c", 0.1746, 0.25, 0.9932], ["Co", "4c", 0.3211, 0.25, 0.1169], ["Si", "4c", 0.146, 0.25, 0.3943], ["Si", "4c", 0.2688, 0.25, 0.7051], ["Si", "4c", 0.409, 0.25, 0.4352], ["Si", "4c", 0.4497, 0.25, 0.9744]]}}, "notes_on_the_results": {"notes": ["The relaxed crystal is itself among the listed phases, one built by analogy with a form of Rh₃Si₄.", "No lower state came from starting with parallel or opposed spins."]}, "run_times": {"relaxation_and_ground_state": ["The learned potential PET-OMat, first guess at the structure, which DFT may not use (28 atoms): 14 s on 4 vCPUs (AMD EPYC).", "r²SCAN single point (28 atoms, 30 k-points, spin-polarised): 34 s on 4 vCPUs (Intel Xeon).", "r²SCAN single point, 13 runs: from 6 s (28 atoms, 120 k-points, light settings) to 49 s (28 atoms, 120 k-points, spin-polarised, light settings) on 16 vCPUs, summing to 5.1 min.", "r²SCAN relaxation (28 atoms, 140 k-points, 8 steps): 27 s on 16 vCPUs (AMD EPYC).", "r²SCAN single point with band energies (28 atoms, 144 k-points, bands at 158 k-points): 24 s on 16 vCPUs (AMD EPYC).", "Together these used 99 vCPU-minutes."]}}